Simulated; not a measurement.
{"formula": "C4H10CaN2O5", "space_group": "P-1", "property": "Bader charges", "method": {"name": "r²SCAN+rVV10, with Bader's analysis of the density", "program": "our DFT code", "known_error": "In our tests on over 100 crystals, our DFT code's and VASP's mean charges of an element differed by 0.01 e in the median, and by about 0.3 e at most, in perchlorates, where our DFT code's match a calculation with all the electrons."}, "notes": ["Sites are numbered by element in the order of the structure's list, and are given only where an element's atoms differ by 0.05 e or more.", "A Bader charge is not an oxidation state: in a salt it's usually smaller, and in an alloy it also counts how the atoms share the space.", "Our own script averages the atoms' charges, and gives any maximum of the density on a bond between two like atoms of a non-metal or metalloid to those atoms.", "The remaining notes are on the crystal's structure and ground state.", "The gap in r²SCAN+rVV10 is typically 20 to 30% too narrow, by our tests."], "values": {"mean_charges_e": {"Ca": 1.65, "C": 1.02, "O": -1.3, "N": -1.17, "H": 0.31}, "charges_of_unlike_sites_e": {"C1": 1.71, "C2": 0.34, "C3": 1.72, "C4": 0.32, "H1": 0.4, "H2": 0.43, "H3": 0.05, "H4": 0.63, "H5": 0.63, "H6": 0.04, "H7": 0.41, "H8": 0.06, "H9": 0.04, "H10": 0.41}, "mean_basin_volumes_Å3": {"Ca": 11.7, "C": 6.3, "O": 15.5, "N": 13.6, "H": 4.1}}, "structure": {"cell": {"a": 6.417, "b": 7.662, "c": 8.013, "alpha": 79.03, "beta": 80.83, "gamma": 72.04}, "sites": [["Ca", "2i", 0.1861, 0.1227, 0.0542], ["C", "2i", 0.015, 0.815, 0.3429], ["C", "2i", 0.2055, 0.8171, 0.4339], ["C", "2i", 0.3928, 0.7367, 0.8728], ["C", "2i", 0.4149, 0.3907, 0.225], ["O", "2i", -0.0034, 0.1083, 0.8104], ["O", "2i", 0.1173, 0.2693, 0.5716], ["O", "2i", 0.208, 0.7055, 0.8827], ["O", "2i", 0.2614, 0.3533, 0.8231], ["O", "2i", 0.4274, 0.8649, 0.9315], ["N", "2i", 0.1971, 0.3823, 0.2026], ["N", "2i", 0.3203, 0.951, 0.3446], ["H", "2i", 0.1195, 0.5019, 0.1305], ["H", "2i", 0.1084, 0.3767, 0.3199], ["H", "2i", 0.1426, 0.839, 0.5657], ["H", "2i", 0.2089, 0.343, 0.7166], ["H", "2i", 0.24, 0.4845, 0.8299], ["H", "2i", 0.3159, 0.6751, 0.4431], ["H", "2i", 0.3104, 0.0477, 0.4187], ["H", "2i", 0.4302, 0.5317, 0.1921], ["H", "2i", 0.4426, 0.3471, 0.3601], ["H", "2i", 0.4817, 0.8878, 0.3123]], "relaxed_in": "r²SCAN+rVV10", "starting_structure": "a measured one from the Crystallography Open Database"}, "ground_state": {"method": "r²SCAN+rVV10", "program": "our DFT code", "energy_above_hull_meV_per_atom": 86, "magnetic_order": "none"}, "notes_on_the_results": {"notes": ["The remaining notes are on the crystal's structure and ground state.", "Its volume ends 7% smaller than in the measured structure from which it began. The calculation leaves out thermal and zero-point expansion."]}, "run_times": {"this_property": ["Our DFT code, r²SCAN+rVV10 single point with Bader charges (44 atoms, 120 k-points): 23 s on 16 vCPUs (AMD EPYC)."]}}